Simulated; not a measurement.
{"material": "amorphous SiO₂/largely crystalline HfO₂ with an oxide layer of 50% Ca and 50% Ta", "family": "dipole layers between amorphous silica and largely crystalline hafnia", "design": {"dopant": "Ta", "codopant": "Ca", "share": 50}, "added_cations_1e14_per_cm2": {"Ca": 3.63, "Ta": 3.63}, "method": "Learned potentials made this structure. NEP89 quenched the two films, and PET-MAD relaxed them, and then, with every mass set to 25 u, melted the middle of the stack at 5000 K, held it at 3200 K for 4.5 ps, cooled it to 1400 K in 9 ps and then to 100 K, and relaxed it. r²SCAN at 500 eV (PAW, Γ point, dipole correction) then relaxed it for up to 12 steps, towards 0.12 eV/Å. Atoms tagged 0 stayed where the potentials put them, and those tagged 2 moved as one body. The undoped stacks' and crystalline oxides' values were calculated beforehand in the DFT code, with the same PAW files. A threshold shift is the vacuum step of a blank, which is the same stack with a layer of HfO₂, less this stack's.", "check_against_measurements": "This method missed its check: for six elements, differences between mean shifts were 0.32 V off, where 0.25 was allowed and predicting no change gives 0.44. That supports a large change's direction, and not its size. The other quantities are unchecked. No measured shift was compared for Ca.", "limits": "There is no silicon channel, gate metal or fixed charge, and the layer was put at the interface by hand. The potentials have no explicit long-range electrostatics. PET-MAD's energies favour large dipoles more than r²SCAN's do, so it probably exaggerates differences between layers. The slab's free faces can set its gap. The melt's height is fixed by an assumed volume for each oxide, which the added thickness mostly repeats.", "note": "This is one small glass. Its step scatters from glass to glass by 0.6 to 1.2 V, depending on the layer, so only the mean of many is a prediction. A state's shares are as the DFT code divides it among the atoms, and another division would give other shares.", "zero_of_the_shifts": "The blank only adds HfO₂ to HfO₂, which should shift nothing, yet its vacuum step lies 0.26 ± 0.05 V from that of the stack with no layer, for an unknown cause. So the zero of these shifts is unsure by about that much, and those from the blank were mostly more negative than the measured ones.", "threshold_shift_of_all_cells_V": {"mean": -0.554, "standard_error": 0.076, "cells": 128, "mean_from_the_stack_with_no_layer": -0.289}, "r2SCAN": {"vacuum_step_hafnia_less_silica_eV": -0.726, "slab_gap_eV": 4.238, "highest_filled_state_shares": {"Si": 0.0, "O": 0.94, "Hf": 0.05, "Ca": 0.0, "Ta": 0.0}, "lowest_empty_state_shares": {"Si": 0.0, "O": 0.45, "Hf": 0.48, "Ca": 0.0, "Ta": 0.07}, "threshold_shift_V": -0.814, "largest_force_left_eV_per_angstrom": 0.311, "dopants": {"Ca": {"effective_coordination_number": 5.68, "oxygen_bond_angstrom": 2.361, "share_of_its_oxygens_on_Si": 0.26, "share_of_its_oxygens_on_Hf": 0.7}, "Ta": {"effective_coordination_number": 5.15, "oxygen_bond_angstrom": 1.95, "share_of_its_oxygens_on_Si": 0.28, "share_of_its_oxygens_on_Hf": 0.44}}, "Si_O_Si_bridges": 44, "oxygens_on_one_Si": 8, "O_O_bonds": 0}, "structure_from_the_learned_potentials": {"cell_angstrom": [10.5, 10.5, 30.0], "elements": "Si O Si O O O O Si Si Si O Si Si O O O O O Si O O O Si Si O O Si O O Si Si O Si O O O O O Si O O Si O O O O O Si Si O O O O Si Si O O O O O O Si Si O O O O Si O Si O O O Hf Hf O Hf Hf O Hf Hf O O O O O O O O O Hf Hf Hf O O O O O O O Hf Hf Hf Hf O O O O Hf O O O Hf O O Hf O O O O O Hf O O O O O Hf O O O O Hf O Hf Hf Hf Hf O O O O O Hf Ca Ta O Ca O O Ta Ta Ta O O O O O O Ca O O O Ca O O", "tags": "1111100100001101100111010101011000010011100001010010110000011100101110112221112112112111112221111212111212121111121222121121221211121111121112211111111111111111111111", "positions_angstrom": [[6.228, 7.162, 9.7], [8.976, 7.027, 14.033], [1.863, 4.465, 10.89], [3.269, 1.034, 12.268], [7.287, 0.47, 10.169], [4.228, 0.771, 6.307], [3.615, 0.023, 8.661], [10.034, 5.955, 10.338], [8.544, 1.323, 6.423], [1.654, 8.799, 6.927], [7.317, 7.693, 6.404], [6.32, 3.353, 6.459], [8.349, 3.842, 11.466], [7.207, 3.141, 10.527], [10.498, 6.438, 8.848], [6.307, 6.526, 11.155], [9.077, 6.97, 11.102], [3.289, 8.769, 6.758], [4.272, 9.977, 7.276], [6.282, 8.755, 9.895], [0.678, 0.915, 12.474], [7.421, 6.05, 16.608], [1.027, 1.058, 6.138], [5.94, 3.02, 9.524], [3.034, 5.487, 8.324], [4.88, 2.086, 10.356], [7.544, 6.204, 7.047], [0.138, 8.897, 12.546], [8.376, 9.32, 8.287], [4.758, 1.444, 11.847], [5.898, 2.706, 14.409], [3.107, 3.1, 7.433], [0.102, 6.146, 7.268], [7.594, 2.522, 5.874], [7.888, 10.376, 6.007], [7.736, 4.975, 12.417], [9.104, 5.886, 6.74], [1.35, 9.315, 8.469], [1.881, 1.592, 11.703], [9.678, 10.43, 10.421], [0.907, 5.71, 11.187], [2.081, 4.222, 7.968], [1.308, 1.248, 7.744], [0.946, 4.78, 6.961], [2.177, 1.953, 5.36], [1.852, 3.204, 11.892], [8.712, 1.345, 8.067], [6.67, 9.763, 11.091], [7.343, 9.203, 7.007], [6.665, 4.953, 6.466], [5.111, 2.623, 12.933], [1.139, 9.95, 5.88], [5.572, 0.059, 11.982], [4.091, 5.55, 9.485], [8.544, 0.18, 9.191], [5.803, 9.532, 7.399], [6.145, 2.661, 7.937], [0.892, 7.412, 6.619], [7.179, 6.339, 8.625], [9.365, 4.456, 10.363], [1.528, 3.806, 9.434], [8.745, 1.79, 13.779], [2.012, 0.276, 8.855], [4.918, 3.121, 5.622], [3.373, 5.148, 10.917], [10.025, 1.533, 5.778], [1.759, 1.032, 10.21], [10.041, 10.333, 12.039], [5.29, 4.492, 9.45], [3.613, 2.255, 6.133], [4.675, 7.01, 9.265], [9.035, 2.802, 12.525], [2.096, 9.641, 22.791], [9.102, 7.97, 23.921], [0.363, 5.533, 22.313], [7.479, 8.882, 20.404], [9.105, 2.606, 21.734], [5.663, 5.973, 15.551], [9.111, 4.544, 22.819], [3.836, 5.591, 18.354], [5.575, 7.94, 20.191], [7.352, 6.725, 24.049], [10.369, 3.67, 17.778], [7.43, 1.041, 21.498], [5.6, 1.578, 23.496], [1.959, 8.186, 15.081], [7.37, 6.24, 20.395], [3.839, 5.54, 14.197], [5.769, 1.702, 19.737], [5.533, 9.731, 19.025], [3.843, 0.242, 23.328], [7.344, 0.242, 23.34], [5.599, 7.978, 23.915], [0.373, 6.272, 20.291], [3.843, 3.591, 21.373], [2.178, 9.76, 18.952], [0.232, 8.935, 20.319], [3.854, 9.164, 24.631], [9.026, 8.78, 18.223], [9.102, 1.574, 23.512], [0.481, 0.396, 19.586], [9.167, 2.151, 17.363], [3.858, 0.343, 19.554], [3.863, 5.536, 22.312], [3.824, 6.361, 20.355], [2.101, 1.578, 23.494], [7.288, 0.996, 17.56], [2.091, 7.071, 22.115], [7.057, 5.315, 18.544], [3.909, 1.077, 21.486], [5.63, 6.842, 18.527], [3.83, 8.918, 20.639], [2.09, 2.664, 21.693], [5.613, 4.55, 22.808], [9.1, 1.412, 19.506], [0.342, 0.24, 23.338], [5.593, 7.07, 22.109], [3.852, 6.723, 24.052], [3.939, 1.526, 17.912], [0.348, 9.16, 24.64], [5.037, 4.507, 16.92], [7.262, 0.273, 19.53], [7.342, 9.163, 24.64], [2.287, 4.481, 18.969], [2.112, 4.548, 22.81], [0.353, 6.719, 24.058], [9.884, 8.905, 15.554], [7.367, 5.534, 22.311], [0.32, 3.61, 21.274], [2.131, 7.081, 18.384], [7.599, 3.486, 17.843], [5.601, 9.643, 22.779], [5.634, 2.652, 17.791], [2.022, 1.696, 19.822], [0.608, 5.505, 18.199], [9.116, 7.627, 20.069], [5.611, 2.671, 21.66], [2.098, 7.973, 23.92], [0.088, 6.764, 16.584], [7.24, 8.501, 16.03], [0.248, 1.085, 21.535], [9.105, 7.067, 22.113], [9.096, 9.637, 22.794], [2.121, 7.917, 20.201], [1.998, 2.676, 17.64], [2.497, 6.223, 15.255], [4.013, 6.842, 16.418], [5.228, 5.018, 12.496], [2.07, 4.933, 16.536], [7.134, 1.702, 14.044], [0.227, 7.878, 14.163], [7.728, 6.971, 12.599], [8.716, 7.639, 16.728], [6.239, 6.823, 13.78], [7.405, 3.605, 21.252], [8.927, 0.298, 13.131], [5.396, 4.238, 19.24], [5.316, 1.997, 15.718], [6.21, 4.252, 14.533], [1.188, 8.959, 17.038], [1.043, 6.165, 13.946], [9.308, 2.032, 15.276], [9.017, 6.258, 18.5], [6.647, 0.004, 15.659], [7.5, 8.866, 12.142], [0.317, 0.876, 17.608]]}, "structure_after_r2SCAN": {"cell_angstrom": [10.5, 10.5, 30.0], "elements": "Si O Si O O O O Si Si Si O Si Si O O O O O Si O O O Si Si O O Si O O Si Si O Si O O O O O Si O O Si O O O O O Si Si O O O O Si Si O O O O O O Si Si O O O O Si O Si O O O Hf Hf O Hf Hf O Hf Hf O O O O O O O O O Hf Hf Hf O O O O O O O Hf Hf Hf Hf O O O O Hf O O O Hf O O Hf O O O O O Hf O O O O O Hf O O O O Hf O Hf Hf Hf Hf O O O O O Hf Ca Ta O Ca O O Ta Ta Ta O O O O O O Ca O O O Ca O O", "tags": "1111100100001101100111010101011000010011100001010010110000011100101110112221112112112111112221111212111212121111121222121121221211121111121112211111111111111111111111", "positions_angstrom": [[6.222, 7.175, 9.68], [8.92, 7.139, 14.065], [1.871, 4.457, 10.881], [3.261, 1.012, 12.272], [7.285, 0.474, 10.155], [4.228, 0.771, 6.307], [3.615, 0.023, 8.661], [10.029, 5.936, 10.326], [8.544, 1.323, 6.423], [1.654, 8.799, 6.927], [7.317, 7.693, 6.404], [6.32, 3.353, 6.459], [8.329, 3.841, 11.442], [7.15, 3.169, 10.53], [10.498, 6.438, 8.848], [6.32, 6.528, 11.121], [9.098, 6.968, 11.093], [3.289, 8.769, 6.758], [4.272, 9.977, 7.276], [6.262, 8.765, 9.856], [0.666, 0.944, 12.469], [7.331, 6.295, 16.432], [1.027, 1.058, 6.138], [5.906, 3.02, 9.514], [3.034, 5.487, 8.324], [4.837, 2.074, 10.312], [7.544, 6.204, 7.047], [0.153, 8.923, 12.414], [8.376, 9.32, 8.287], [4.74, 1.422, 11.806], [5.887, 2.679, 14.345], [3.107, 3.1, 7.433], [0.102, 6.146, 7.268], [7.594, 2.522, 5.874], [7.888, 10.376, 6.007], [7.771, 4.999, 12.404], [9.104, 5.886, 6.74], [1.35, 9.315, 8.469], [1.885, 1.591, 11.703], [9.703, 10.474, 10.369], [0.895, 5.68, 11.174], [2.081, 4.222, 7.968], [1.308, 1.248, 7.744], [0.946, 4.78, 6.961], [2.177, 1.953, 5.36], [1.878, 3.204, 11.885], [8.712, 1.345, 8.067], [6.657, 9.762, 11.059], [7.343, 9.203, 7.007], [6.665, 4.953, 6.466], [5.118, 2.612, 12.86], [1.139, 9.95, 5.88], [5.535, 0.032, 11.922], [4.088, 5.564, 9.477], [8.544, 0.18, 9.191], [5.803, 9.532, 7.399], [6.145, 2.661, 7.937], [0.892, 7.412, 6.619], [7.179, 6.339, 8.625], [9.335, 4.45, 10.321], [1.534, 3.795, 9.428], [8.678, 1.751, 13.732], [2.012, 0.276, 8.855], [4.918, 3.121, 5.622], [3.369, 5.162, 10.902], [10.025, 1.533, 5.778], [1.769, 1.039, 10.206], [10.038, 10.373, 11.986], [5.27, 4.496, 9.428], [3.613, 2.255, 6.133], [4.67, 7.02, 9.247], [8.97, 2.761, 12.461], [2.066, 9.897, 22.613], [9.072, 8.226, 23.744], [0.333, 5.789, 22.135], [7.475, 9.131, 20.13], [9.079, 2.88, 21.59], [5.601, 5.971, 15.39], [9.082, 4.8, 22.641], [3.773, 5.784, 18.202], [5.567, 8.157, 19.987], [7.323, 6.981, 23.871], [10.318, 3.855, 17.582], [7.398, 1.32, 21.337], [5.57, 1.834, 23.318], [1.962, 8.304, 14.913], [7.346, 6.502, 20.209], [3.806, 5.567, 14.056], [5.677, 1.922, 19.609], [5.492, 9.952, 18.749], [3.813, 0.498, 23.15], [7.314, 0.498, 23.162], [5.57, 8.234, 23.737], [0.345, 6.505, 20.092], [3.809, 3.848, 21.208], [2.127, 9.954, 18.793], [0.217, 9.165, 20.24], [3.825, 9.42, 24.454], [9.292, 8.911, 18.016], [9.073, 1.83, 23.334], [0.434, 0.594, 19.432], [9.115, 2.316, 17.179], [3.79, 0.557, 19.426], [3.833, 5.793, 22.134], [3.785, 6.589, 20.176], [2.072, 1.834, 23.316], [7.184, 1.236, 17.462], [2.061, 7.327, 21.937], [7.042, 5.546, 18.376], [3.857, 1.337, 21.329], [5.584, 7.049, 18.345], [3.829, 9.147, 20.444], [2.06, 2.914, 21.515], [5.583, 4.806, 22.63], [9.051, 1.588, 19.312], [0.312, 0.496, 23.161], [5.563, 7.326, 21.931], [3.822, 6.979, 23.874], [3.923, 1.623, 17.731], [0.318, 9.416, 24.462], [4.901, 4.625, 16.783], [7.215, 0.552, 19.41], [7.312, 9.419, 24.462], [2.231, 4.666, 18.822], [2.082, 4.804, 22.632], [0.323, 6.975, 23.88], [9.915, 9.083, 15.368], [7.338, 5.79, 22.133], [0.287, 3.87, 21.1], [2.102, 7.28, 18.19], [7.545, 3.714, 17.646], [5.571, 9.899, 22.602], [5.602, 2.864, 17.673], [1.999, 1.889, 19.649], [0.566, 5.683, 17.988], [9.131, 7.853, 19.865], [5.574, 2.938, 21.503], [2.069, 8.229, 23.742], [0.091, 6.897, 16.334], [7.315, 8.888, 16.028], [0.206, 1.354, 21.357], [9.075, 7.323, 21.936], [9.066, 9.893, 22.616], [2.093, 8.134, 20.012], [1.968, 2.843, 17.451], [2.488, 6.335, 15.09], [4.018, 7.011, 16.211], [5.257, 4.987, 12.413], [2.07, 5.09, 16.412], [7.097, 1.659, 14.066], [0.221, 7.953, 14.052], [7.736, 6.989, 12.565], [8.719, 7.846, 16.506], [6.204, 6.849, 13.678], [7.379, 3.869, 21.068], [8.896, 0.29, 13.043], [5.382, 4.468, 19.09], [5.189, 2.094, 15.648], [6.199, 4.239, 14.453], [1.118, 9.18, 16.871], [1.032, 6.241, 13.814], [9.343, 2.13, 15.153], [8.986, 6.453, 18.292], [5.763, -0.125, 16.346], [7.511, 8.856, 12.07], [0.303, 1.088, 17.456]]}, "run_times": ["melt and quench of 2 cells with the learned potential PET-MAD, 64 runs (166 atoms): 2,098 to 5,606 s each on 4 vCPUs (AMD EPYC, Intel Xeon).", "r²SCAN relaxation, 128 runs (166 atoms): 123 to 838 s each on 16 vCPUs (AMD EPYC, Intel Xeon).", "HSE06 single point, 4 runs (166 atoms): 647 to 908 s each on 16 vCPUs (AMD EPYC, Intel Xeon)."]}